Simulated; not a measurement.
{"formula": "HfZrSe4", "space_group": "C2/m", "property": "effective masses", "method": {"name": "r²SCAN+rVV10 without spin–orbit coupling or phonons, as the bare bands' conductivity masses, averaged over each edge's carriers at 300 K", "program": "The DFT code and BoltzTraP2 26.3.1", "known_error": "In our tests against HSE06 with spin–orbit coupling, r²SCAN's mean masses were 8% off for the electrons of 12 semiconductors and 13% off for the holes of nine, which were mostly too light."}, "notes": ["The layers lie in the bc plane.", "A carrier's mass is the harmonic mean over directions.", "The distance to the next band is the least at one k-point, among the states within 0.1 eV of the edge.", "Coordinates of k are in the reciprocal axes of the conventional cell.", "The remaining notes are on the crystal's structure and ground state.", "With spin–orbit coupling a gap in r²SCAN+rVV10 is usually too narrow, so it needn't be nearer the real one than the gap without."], "caution": "The crystal's structure or ground state is in some doubt; see the notes after the results.", "values": {"electron_mass_mₑ": 0.44, "electron_masses_by_direction_mₑ": {"along b": 0.33, "at 3° from c": 0.38, "at 3° from the normal to the bc plane": 0.85}, "electron_mass_within_layers_mₑ": 0.35, "electron_density_of_states_mass_mₑ": 1.2, "effective_density_of_conduction_states_at_300_K_per_cm3": 3.2e+19, "conduction_bottom_at": "zone-boundary point k = (1, 0, 0)", "distance_to_the_next_conduction_band_eV": 0.23, "hole_mass_mₑ": 0.36, "hole_masses_by_direction_mₑ": {"along b": 0.26, "along c": 0.26, "normal to the bc plane": 1.8}, "hole_mass_within_layers_mₑ": 0.26, "hole_density_of_states_mass_mₑ": 0.94, "effective_density_of_valence_states_at_300_K_per_cm3": 2.3e+19, "valence_top_at": "Γ", "distance_to_the_next_valence_band_eV": 0.0}, "structure": {"cell": {"a": 12.894, "b": 3.772, "c": 6.534, "beta": 99.74}, "sites": [["Hf", "2a", 0, 0, 0], ["Zr", "2d", 0, 0.5, 0.5], ["Se", "4i", 0.1232, 0, 0.3718], ["Se", "4i", 0.3773, 0, 0.1231]], "relaxed_in": "r²SCAN+rVV10", "starting_structure": "a calculated one from the Alexandria database"}, "ground_state": {"method": "r²SCAN+rVV10", "program": "dft", "energy_above_hull_meV_per_atom": 10, "magnetic_order": "none"}, "notes_on_the_results": {"notes": ["Two bands meet at the valence top.", "The remaining notes are on the crystal's structure and ground state.", "Another structure of this formula, one built by analogy in space group P2/m, lies 9 meV per atom below the crystal.", "At its size, the gap in r²SCAN+rVV10 is typically 20 to 40% too narrow, by our tests, and can be under half the real one."]}, "run_times": {"this_property": ["r²SCAN+rVV10 single point with band energies, 2 runs (6 atoms, 128 k-points): 7 s (bands at 1 k-point) and 15 s (bands at 112 k-points) on 4 vCPUs (AMD EPYC).", "r²SCAN+rVV10 single point with band energies, 4 runs (6 atoms, 128 k-points): from 9 s (bands at 320 k-points) to 14 s (bands at 293 k-points) on 16 vCPUs (AMD EPYC), summing to 47 s.", "BoltzTraP2, band interpolation and Boltzmann transport (6 atoms, 5 bands, 637 irreducible k-points): 10 s on 4 vCPUs (AMD EPYC).", "Together these used 15 vCPU-minutes."]}}